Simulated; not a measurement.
{"material": "amorphous Ti₀.₈Hf₀.₂O₁.₂₂N₀.₅₂ on Si", "family": "amorphous insulators on silicon, germanium and other cubic channels", "design": {"channel": "Si", "host": "Ti", "guest": "Hf", "share": 0.2, "nitrogen": 0.3}, "what": "one periodic stack of amorphous Ti₀.₈Hf₀.₂O₁.₂₂N₀.₅₂ and Si(001), with two interfaces", "formula": "Hf9Ti36N28O64Si88", "method": "A stack is periodic, with two abrupt interfaces on Si(001), and has no native oxide, interlayer, hydrogen or fixed charge. The insulator has just enough extra anions to take the electrons of the faces' cut bonds. The insulator was melted and quenched between the faces by the learned potential PET-MAD, with every mass set to 25 u, under restraints that keep the channel whole, its back bonds free of anions, the anions apart and the film unpolarised. Then r²SCAN relaxed it for up to about eight steps at one k-point, with the channel's inner planes held, and lined up the two sides by the potentials at their atoms. The insulator's edges are medians over 5 cells of the glass alone, which PET-MAD quenched and r²SCAN relaxed. They are from PBE0 with 1/ε∞ of exact exchange, in one snapshot of PET-MAD's zero-point and 300 K vibrations. The channel's edges are HSE06's at r²SCAN's lattice, with the valence edge raised as spin–orbit coupling raises r²SCAN's. The code is our DFT code, but for the channel's lattice and spin–orbit shift and the glass's ε∞, which are VASP's.", "check_against_measurements": {"summary": "This method failed its check, against internal photoemission from one group on 12 channels and photoemission from seven groups on silicon. Between channels, a change in the insulator's conduction edge over the channel's valence edge was 0.68 eV off (root mean square), where 0.5 was allowed and predicting no change gives 0.70. A change of insulator was 0.69 eV off for electrons, against 0.64, and 0.87 for holes, against 0.92. Without silica, both were about twice as far off as predicting no change. Against internal photoemission, the conduction edges of insulators other than silica lay 0.5 eV too low on silicon, on average, and 0.5 eV too high on germanium. Barriers for holes were 0.7 eV too high on average, and Al₂O₃'s and HfO₂'s on silicon 0.9 to 2.3 eV too high. Nine of the alloy channels weren't compared, SiGe among them. The channel's gap, which the barrier for electrons subtracts, is unchecked, as are the density, the permittivity and the bonds.", "properties": {}}, "caveats": ["The potential feels no long-range field, and it sets where the ions near the interface end up, and so the interface's dipole. Melting eight pairs again in r²SCAN moved their mean barriers by up to 0.7 eV, and the standard errors leave that out.", "A stack has a gap if r²SCAN gives it over 0.3 eV at its one k-point. The others are averaged in, and the mean is unsound if they are the majority.", "By our own rule, a cell is partly crystallised if its cations' strongest Bragg peak is over half a perfect crystal's. Glassy ones have 0.15 to 0.4 of it, and some lie between.", "The hybrid's gaps of these glasses can miss those of real films by about 2 eV either way. Silica's is 9.9 eV against a measured 8.9 (Afanas'ev and Stesmans, 2000)."], "against_photoemission": "This very pair wasn't compared. In the check's TiO₂ on Si, the barrier for holes is 1.13 eV above one group's measured value. Nitrogen moves the valence edge, and this design may miss by another amount.", "this_stack": {"electron_barrier_ev": null, "hole_barrier_ev": null, "r2scan_gap_at_one_k_point_ev": 0.013}, "mean_of_all_stacks": {"electron_barrier_ev": null, "hole_barrier_ev": null, "percent_with_a_gap": 30.0}, "partly_crystallised": false, "strongest_bragg_peak_of_the_cations": 0.267, "mean_atom_of_the_channel_faces": {"bonds_to_insulator_anions": 2.0, "bonds_to_insulator_cations": 0.062, "bonds_along_the_face": 0.0, "share_with_under_four_bonds": 0.0}, "largest_force_left_ev_angstrom": 0.069, "quench_ps": 13.8, "structure_from_learned_potential": {"lattice_angstrom": [[10.88, 0.0, 0.0], [0.0, 10.88, 0.0], [0.0, 0.0, 30.406]], "sites_fractional": [["Si", 0.0017, 0.9897, 0.4548], ["Si", 0.2989, 0.2968, 0.4549], ["Si", 0.9741, 0.4899, 0.4468], ["Si", 0.2735, 0.7672, 0.4488], ["Si", 0.4782, 0.9781, 0.4466], ["Si", 0.782, 0.2733, 0.4421], ["Si", 0.4926, 0.4959, 0.4425], ["Si", 0.7056, 0.7007, 0.4565], ["Si", 0.1357, 0.3825, 0.4086], ["Si", 0.3743, 0.133, 0.4057], ["Si", 0.1212, 0.8685, 0.4056], ["Si", 0.3759, 0.6305, 0.4001], ["Si", 0.6285, 0.375, 0.4005], ["Si", 0.8923, 0.1234, 0.4039], ["Si", 0.6259, 0.8643, 0.4071], ["Si", 0.8601, 0.6248, 0.4039], ["Si", 0.0103, 0.2556, 0.3598], ["Si", 0.2469, 0.0019, 0.3607], ["Si", 0.9952, 0.7482, 0.3597], ["Si", 0.2492, 0.5027, 0.3584], ["Si", 0.5004, 0.2478, 0.3581], ["Si", 0.7534, 0.9979, 0.3615], ["Si", 0.5037, 0.7529, 0.3572], ["Si", 0.7487, 0.5002, 0.3561], ["Si", 0.125, 0.125, 0.3131], ["Si", 0.375, 0.375, 0.3131], ["Si", 0.125, 0.625, 0.3131], ["Si", 0.375, 0.875, 0.3131], ["Si", 0.625, 0.125, 0.3131], ["Si", 0.875, 0.375, 0.3131], ["Si", 0.625, 0.625, 0.3131], ["Si", 0.875, 0.875, 0.3131], ["Si", 0.0, 0.0, 0.2684], ["Si", 0.25, 0.25, 0.2684], ["Si", 0.0, 0.5, 0.2684], ["Si", 0.25, 0.75, 0.2684], ["Si", 0.5, 0.0, 0.2684], ["Si", 0.75, 0.25, 0.2684], ["Si", 0.5, 0.5, 0.2684], ["Si", 0.75, 0.75, 0.2684], ["Si", 0.125, 0.375, 0.2236], ["Si", 0.375, 0.125, 0.2236], ["Si", 0.125, 0.875, 0.2236], ["Si", 0.375, 0.625, 0.2236], ["Si", 0.625, 0.375, 0.2236], ["Si", 0.875, 0.125, 0.2236], ["Si", 0.625, 0.875, 0.2236], ["Si", 0.875, 0.625, 0.2236], ["Si", 0.0, 0.25, 0.1789], ["Si", 0.25, 0.0, 0.1789], ["Si", 0.0, 0.75, 0.1789], ["Si", 0.25, 0.5, 0.1789], ["Si", 0.5, 0.25, 0.1789], ["Si", 0.75, 0.0, 0.1789], ["Si", 0.5, 0.75, 0.1789], ["Si", 0.75, 0.5, 0.1789], ["Si", 0.125, 0.125, 0.1342], ["Si", 0.375, 0.375, 0.1342], ["Si", 0.125, 0.625, 0.1342], ["Si", 0.375, 0.875, 0.1342], ["Si", 0.625, 0.125, 0.1342], ["Si", 0.875, 0.375, 0.1342], ["Si", 0.625, 0.625, 0.1342], ["Si", 0.875, 0.875, 0.1342], ["Si", 0.9962, 0.0004, 0.0886], ["Si", 0.2504, 0.255, 0.0896], ["Si", 0.9994, 0.499, 0.0878], ["Si", 0.2569, 0.7459, 0.0905], ["Si", 0.4995, 0.9958, 0.0878], ["Si", 0.7581, 0.2462, 0.0898], ["Si", 0.4978, 0.498, 0.0886], ["Si", 0.7439, 0.7563, 0.0891], ["Si", 0.1304, 0.3771, 0.0421], ["Si", 0.3798, 0.1336, 0.046], ["Si", 0.1296, 0.8707, 0.0494], ["Si", 0.3677, 0.6169, 0.0423], ["Si", 0.6413, 0.3813, 0.0485], ["Si", 0.8793, 0.1289, 0.0399], ["Si", 0.611, 0.8625, 0.0392], ["Si", 0.8751, 0.6365, 0.0469], ["Si", 0.0309, 0.2405, 0.9934], ["Si", 0.2257, 0.0251, 0.0087], ["Si", 0.0286, 0.729, 0.0032], ["Si", 0.2274, 0.5187, 0.9919], ["Si", 0.537, 0.2386, 0.0056], ["Si", 0.7296, 0.0098, 0.0013], ["Si", 0.5056, 0.6982, 0.9906], ["Si", 0.7379, 0.5311, 0.0018], ["Ti", 0.8519, 0.3956, 0.6261], ["Ti", 0.1329, 0.4707, 0.6924], ["Hf", 0.3601, 0.6037, 0.8923], ["O", 0.9726, 0.6296, 0.8018], ["Ti", 0.4644, 0.8767, 0.5902], ["N", 0.5568, 0.5532, 0.5794], ["N", 0.5616, 0.2512, 0.5647], ["O", 0.592, 0.1199, 0.7811], ["O", 0.6879, 0.4394, 0.6371], ["O", 0.2414, 0.9803, 0.8772], ["N", 0.8148, 0.4713, 0.9574], ["O", 0.3623, 0.2001, 0.7217], ["Ti", 0.4743, 0.1253, 0.6823], ["Hf", 0.9817, 0.5136, 0.9299], ["Ti", 0.964, 0.9344, 0.6856], ["Hf", 0.2447, 0.2977, 0.7572], ["Ti", 0.0872, 0.2909, 0.8884], ["O", 0.9341, 0.8598, 0.5605], ["O", 0.823, 0.2744, 0.7334], ["O", 0.9284, 0.6749, 0.8981], ["Ti", 0.6047, 0.1549, 0.9167], ["N", 0.0936, 0.0977, 0.5771], ["Ti", 0.5877, 0.512, 0.818], ["N", 0.3243, 0.0126, 0.7965], ["Ti", 0.0065, 0.7875, 0.7691], ["O", 0.0148, 0.8273, 0.6406], ["O", 0.2912, 0.6111, 0.597], ["O", 0.98, 0.5646, 0.4934], ["Ti", 0.1161, 0.5347, 0.8138], ["O", 0.699, 0.6223, 0.7884], ["O", 0.6694, 0.0589, 0.8704], ["N", 0.8469, 0.2246, 0.6375], ["O", 0.9755, 0.8225, 0.9663], ["O", 0.7334, 0.2217, 0.4887], ["Ti", 0.8699, 0.8496, 0.9203], ["Ti", 0.7996, 0.8921, 0.5305], ["O", 0.549, 0.0304, 0.4903], ["O", 0.0632, 0.6419, 0.5711], ["N", 0.7405, 0.7274, 0.5116], ["O", 0.2466, 0.2436, 0.9048], ["N", 0.9558, 0.4588, 0.6715], ["O", 0.8763, 0.9387, 0.4794], ["O", 0.4167, 0.7295, 0.9464], ["Ti", 0.1754, 0.1772, 0.6253], ["O", 0.4702, 0.2761, 0.6418], ["O", 0.1928, 0.8615, 0.5739], ["N", 0.6119, 0.5926, 0.9742], ["O", 0.3045, 0.4769, 0.6766], ["O", 0.0715, 0.9319, 0.8063], ["Ti", 0.3008, 0.633, 0.6572], ["O", 0.0842, 0.1655, 0.8435], ["N", 0.8419, 0.8274, 0.7958], ["O", 0.6281, 0.6926, 0.6782], ["O", 0.4071, 0.8004, 0.6398], ["Hf", 0.9657, 0.221, 0.6922], ["Ti", 0.7319, 0.0852, 0.6253], ["O", 0.2828, 0.2379, 0.5823], ["N", 0.0563, 0.4496, 0.8673], ["O", 0.7199, 0.5295, 0.867], ["O", 0.4588, 0.5344, 0.7815], ["O", 0.133, 0.2953, 0.6699], ["N", 0.1112, 0.1644, 0.7509], ["N", 0.4011, 0.4022, 0.4702], ["O", 0.5828, 0.6028, 0.4712], ["N", 0.6161, 0.7898, 0.5861], ["Ti", 0.4964, 0.9747, 0.773], ["O", 0.2245, 0.7002, 0.4936], ["N", 0.0169, 0.3121, 0.9435], ["O", 0.8825, 0.3753, 0.4574], ["O", 0.2896, 0.9517, 0.9687], ["O", 0.3767, 0.6988, 0.7166], ["Ti", 0.2218, 0.7034, 0.5546], ["Ti", 0.6394, 0.1362, 0.525], ["Ti", 0.2146, 0.0916, 0.5323], ["O", 0.6423, 0.1279, 0.6923], ["O", 0.2982, 0.2934, 0.8164], ["Ti", 0.7397, 0.7534, 0.7473], ["O", 0.1044, 0.8933, 0.7256], ["Ti", 0.5572, 0.3863, 0.6045], ["N", 0.8998, 0.7561, 0.7161], ["N", 0.3028, 0.4786, 0.9436], ["N", 0.5173, 0.3038, 0.9552], ["N", 0.6162, 0.8651, 0.7381], ["Hf", 0.2251, 0.0334, 0.7131], ["O", 0.8166, 0.9671, 0.6491], ["O", 0.516, 0.6627, 0.8614], ["O", 0.6282, 0.1209, 0.984], ["N", 0.8287, 0.1201, 0.8085], ["O", 0.2753, 0.5603, 0.8345], ["N", 0.0691, 0.0601, 0.6639], ["O", 0.3044, 0.0872, 0.6502], ["Ti", 0.0541, 0.9337, 0.5935], ["O", 0.2438, 0.2215, 0.4968], ["O", 0.6384, 0.3567, 0.8099], ["Ti", 0.6883, 0.2041, 0.8333], ["Ti", 0.5689, 0.8222, 0.8673], ["N", 0.0977, 0.6041, 0.977], ["Ti", 0.3393, 0.6544, 0.776], ["O", 0.6023, 0.9014, 0.8177], ["Hf", 0.9583, 0.6568, 0.661], ["O", 0.9163, 0.9555, 0.8782], ["O", 0.892, 0.0537, 0.727], ["Ti", 0.4955, 0.8105, 0.6966], ["N", 0.7028, 0.2729, 0.8942], ["Hf", 0.3097, 0.1385, 0.8498], ["Ti", 0.2394, 0.8774, 0.8232], ["O", 0.83, 0.6416, 0.611], ["Ti", 0.5646, 0.6801, 0.5388], ["O", 0.4842, 0.9317, 0.9042], ["Hf", 0.6575, 0.4443, 0.9206], ["O", 0.1092, 0.0195, 0.4911], ["O", 0.268, 0.7627, 0.8793], ["N", 0.1399, 0.6375, 0.6755], ["N", 0.4182, 0.9692, 0.7127], ["O", 0.4148, 0.767, 0.5455], ["Ti", 0.0107, 0.0932, 0.7969], ["O", 0.393, 0.7926, 0.8002], ["O", 0.7696, 0.9544, 0.9542], ["Ti", 0.9207, 0.5954, 0.5482], ["N", 0.7331, 0.037, 0.5622], ["O", 0.1248, 0.121, 0.9889], ["O", 0.1728, 0.724, 0.7888], ["Ti", 0.7852, 0.9515, 0.8385], ["Hf", 0.825, 0.6661, 0.8417], ["Ti", 0.3873, 0.3419, 0.9178], ["N", 0.734, 0.8052, 0.8798], ["O", 0.5335, 0.0364, 0.6248], ["O", 0.3748, 0.0249, 0.5581], ["Ti", 0.6617, 0.6474, 0.6216], ["N", 0.1513, 0.4641, 0.7565], ["O", 0.4655, 0.1845, 0.8799], ["O", 0.3707, 0.8793, 0.462], ["Ti", 0.3327, 0.8818, 0.9184], ["Ti", 0.7467, 0.1363, 0.7433], ["O", 0.4795, 0.447, 0.882], ["O", 0.8946, 0.4424, 0.5688], ["Ti", 0.4317, 0.1604, 0.5918]]}, "structure_after_r2scan": {"lattice_angstrom": [[10.88, 0.0, 0.0], [0.0, 10.88, 0.0], [0.0, 0.0, 30.406]], "sites_fractional": [["Si", 0.0028, 0.9925, 0.4553], ["Si", 0.2952, 0.2979, 0.4534], ["Si", 0.9696, 0.4935, 0.4479], ["Si", 0.2741, 0.7613, 0.4501], ["Si", 0.4763, 0.9763, 0.4455], ["Si", 0.7819, 0.2738, 0.4418], ["Si", 0.4935, 0.4961, 0.4393], ["Si", 0.6974, 0.7117, 0.4478], ["Si", 0.1316, 0.3862, 0.4087], ["Si", 0.3712, 0.1319, 0.4058], ["Si", 0.1196, 0.8652, 0.4074], ["Si", 0.372, 0.6301, 0.3987], ["Si", 0.6296, 0.3721, 0.3995], ["Si", 0.8932, 0.1245, 0.404], ["Si", 0.6205, 0.8715, 0.4019], ["Si", 0.8596, 0.6261, 0.4028], ["Si", 0.0099, 0.2568, 0.3596], ["Si", 0.2453, 0.9993, 0.3612], ["Si", 0.9959, 0.7482, 0.3594], ["Si", 0.2469, 0.5011, 0.3579], ["Si", 0.4989, 0.246, 0.3581], ["Si", 0.7553, 0.0012, 0.3602], ["Si", 0.4999, 0.7513, 0.3556], ["Si", 0.7486, 0.4991, 0.3557], ["Si", 0.125, 0.125, 0.3131], ["Si", 0.375, 0.375, 0.3131], ["Si", 0.125, 0.625, 0.3131], ["Si", 0.375, 0.875, 0.3131], ["Si", 0.625, 0.125, 0.3131], ["Si", 0.875, 0.375, 0.3131], ["Si", 0.625, 0.625, 0.3131], ["Si", 0.875, 0.875, 0.3131], ["Si", 0.0, 0.0, 0.2684], ["Si", 0.25, 0.25, 0.2684], ["Si", 0.0, 0.5, 0.2684], ["Si", 0.25, 0.75, 0.2684], ["Si", 0.5, 0.0, 0.2684], ["Si", 0.75, 0.25, 0.2684], ["Si", 0.5, 0.5, 0.2684], ["Si", 0.75, 0.75, 0.2684], ["Si", 0.125, 0.375, 0.2236], ["Si", 0.375, 0.125, 0.2236], ["Si", 0.125, 0.875, 0.2236], ["Si", 0.375, 0.625, 0.2236], ["Si", 0.625, 0.375, 0.2236], ["Si", 0.875, 0.125, 0.2236], ["Si", 0.625, 0.875, 0.2236], ["Si", 0.875, 0.625, 0.2236], ["Si", 0.0, 0.25, 0.1789], ["Si", 0.25, 0.0, 0.1789], ["Si", 0.0, 0.75, 0.1789], ["Si", 0.25, 0.5, 0.1789], ["Si", 0.5, 0.25, 0.1789], ["Si", 0.75, 0.0, 0.1789], ["Si", 0.5, 0.75, 0.1789], ["Si", 0.75, 0.5, 0.1789], ["Si", 0.125, 0.125, 0.1342], ["Si", 0.375, 0.375, 0.1342], ["Si", 0.125, 0.625, 0.1342], ["Si", 0.375, 0.875, 0.1342], ["Si", 0.625, 0.125, 0.1342], ["Si", 0.875, 0.375, 0.1342], ["Si", 0.625, 0.625, 0.1342], ["Si", 0.875, 0.875, 0.1342], ["Si", 0.9966, 0.9997, 0.0888], ["Si", 0.2509, 0.2538, 0.0898], ["Si", 1.0, 0.4993, 0.0876], ["Si", 0.2575, 0.7455, 0.0908], ["Si", 0.4999, 0.9949, 0.088], ["Si", 0.7566, 0.2466, 0.0898], ["Si", 0.4977, 0.4973, 0.0886], ["Si", 0.7441, 0.756, 0.089], ["Si", 0.1309, 0.3751, 0.042], ["Si", 0.3792, 0.1315, 0.046], ["Si", 0.1307, 0.8699, 0.0497], ["Si", 0.3686, 0.617, 0.042], ["Si", 0.638, 0.379, 0.0473], ["Si", 0.877, 0.1269, 0.0404], ["Si", 0.6097, 0.8611, 0.0388], ["Si", 0.8747, 0.6368, 0.046], ["Si", 0.0294, 0.2345, 0.9956], ["Si", 0.2261, 0.0232, 0.0085], ["Si", 0.032, 0.7284, 0.0032], ["Si", 0.2294, 0.5168, 0.9925], ["Si", 0.5341, 0.2345, 0.0043], ["Si", 0.7274, 0.0091, 0.0021], ["Si", 0.505, 0.6978, 0.9902], ["Si", 0.7351, 0.5291, 0.0019], ["Ti", 0.8458, 0.3891, 0.6258], ["Ti", 0.0938, 0.4572, 0.6966], ["Hf", 0.3623, 0.6115, 0.8921], ["O", 0.9857, 0.6358, 0.8076], ["Ti", 0.4731, 0.8938, 0.5861], ["N", 0.5734, 0.5632, 0.5659], ["N", 0.5453, 0.2542, 0.5572], ["O", 0.5875, 0.1038, 0.7808], ["O", 0.6827, 0.4365, 0.6266], ["O", 0.2563, 0.9883, 0.8733], ["N", 0.8122, 0.4639, 0.9581], ["O", 0.3636, 0.1917, 0.7184], ["Ti", 0.4698, 0.0994, 0.6827], ["Hf", 0.9803, 0.5073, 0.9335], ["Ti", 0.9619, 0.9324, 0.6857], ["Hf", 0.2506, 0.3079, 0.7491], ["Ti", 0.0795, 0.2835, 0.8899], ["O", 0.9348, 0.8218, 0.5556], ["O", 0.8117, 0.2676, 0.7331], ["O", 0.9307, 0.6673, 0.9021], ["Ti", 0.5968, 0.153, 0.9149], ["N", 0.0879, 0.0702, 0.5779], ["Ti", 0.591, 0.5071, 0.8197], ["N", 0.3182, 0.016, 0.7906], ["Ti", 0.0128, 0.7885, 0.7707], ["O", 0.0132, 0.8191, 0.6406], ["O", 0.3193, 0.6008, 0.6068], ["O", 0.9785, 0.5672, 0.4947], ["Ti", 0.1101, 0.5193, 0.8162], ["O", 0.7084, 0.6189, 0.7909], ["O", 0.6686, 0.0483, 0.8696], ["N", 0.8449, 0.2187, 0.6376], ["O", 0.9925, 0.8258, 0.9651], ["O", 0.7304, 0.2193, 0.4876], ["Ti", 0.8767, 0.8512, 0.9228], ["Ti", 0.7967, 0.891, 0.5305], ["O", 0.5487, 0.0242, 0.4895], ["O", 0.0959, 0.6144, 0.5726], ["N", 0.7187, 0.7609, 0.5003], ["O", 0.2478, 0.2509, 0.8992], ["N", 0.9277, 0.462, 0.6752], ["O", 0.8786, 0.9511, 0.4822], ["O", 0.4155, 0.7309, 0.9458], ["Ti", 0.1585, 0.1653, 0.6249], ["O", 0.4477, 0.3161, 0.6289], ["O", 0.1978, 0.8379, 0.5751], ["N", 0.6104, 0.5913, 0.9734], ["O", 0.2818, 0.4434, 0.6947], ["O", 0.073, 0.9343, 0.8061], ["Ti", 0.2928, 0.5909, 0.6662], ["O", 0.0921, 0.1672, 0.8416], ["N", 0.8519, 0.8265, 0.7996], ["O", 0.6018, 0.6764, 0.6659], ["O", 0.4204, 0.8319, 0.6355], ["Hf", 0.957, 0.2095, 0.695], ["Ti", 0.7321, 0.0827, 0.6259], ["O", 0.2575, 0.2312, 0.5796], ["N", 0.0491, 0.4409, 0.8692], ["O", 0.7195, 0.5246, 0.8681], ["O", 0.4634, 0.542, 0.7828], ["O", 0.1083, 0.2961, 0.6659], ["N", 0.1105, 0.1672, 0.7487], ["N", 0.401, 0.4021, 0.4666], ["O", 0.5817, 0.6088, 0.4651], ["N", 0.6273, 0.7994, 0.5793], ["Ti", 0.4985, 0.953, 0.7726], ["O", 0.2362, 0.6909, 0.4959], ["N", 0.0166, 0.3062, 0.9452], ["O", 0.8788, 0.3781, 0.458], ["O", 0.2899, 0.9571, 0.9666], ["O", 0.3697, 0.686, 0.7141], ["Ti", 0.2505, 0.6888, 0.558], ["Ti", 0.635, 0.1344, 0.5238], ["Ti", 0.2127, 0.0978, 0.5328], ["O", 0.6409, 0.1156, 0.6903], ["O", 0.3081, 0.3022, 0.8077], ["Ti", 0.7446, 0.7595, 0.7563], ["O", 0.1009, 0.8905, 0.725], ["Ti", 0.5508, 0.3984, 0.592], ["N", 0.895, 0.752, 0.7199], ["N", 0.3029, 0.4813, 0.9425], ["N", 0.5103, 0.2956, 0.9528], ["N", 0.6091, 0.8471, 0.7335], ["Hf", 0.2225, 0.0321, 0.7147], ["O", 0.8183, 0.9607, 0.6471], ["O", 0.5188, 0.6719, 0.8623], ["O", 0.6254, 0.1176, 0.9831], ["N", 0.8293, 0.1173, 0.8088], ["O", 0.2712, 0.565, 0.8326], ["N", 0.0645, 0.0584, 0.6675], ["O", 0.2989, 0.0915, 0.6491], ["Ti", 0.051, 0.9035, 0.5886], ["O", 0.2366, 0.2277, 0.4957], ["O", 0.6333, 0.3526, 0.8092], ["Ti", 0.6802, 0.196, 0.8331], ["Ti", 0.581, 0.8275, 0.8689], ["N", 0.0982, 0.6004, 0.9781], ["Ti", 0.3431, 0.6597, 0.7782], ["O", 0.619, 0.8849, 0.8147], ["Hf", 0.9448, 0.656, 0.6635], ["O", 0.9246, 0.9592, 0.8813], ["O", 0.8818, 0.0441, 0.7264], ["Ti", 0.4941, 0.7923, 0.6914], ["N", 0.7006, 0.2671, 0.8935], ["Hf", 0.3095, 0.1504, 0.8434], ["Ti", 0.2425, 0.8852, 0.8208], ["O", 0.8384, 0.638, 0.6079], ["Ti", 0.5654, 0.6986, 0.5299], ["O", 0.4903, 0.9352, 0.9053], ["Hf", 0.6568, 0.4386, 0.9217], ["O", 0.1139, 0.0188, 0.4903], ["O", 0.2701, 0.7681, 0.878], ["N", 0.1273, 0.6156, 0.6745], ["N", 0.4181, 0.9594, 0.7114], ["O", 0.415, 0.7733, 0.5451], ["Ti", 0.0122, 0.0969, 0.7964], ["O", 0.4017, 0.8012, 0.7992], ["O", 0.7753, 0.9515, 0.9561], ["Ti", 0.9483, 0.5855, 0.5535], ["N", 0.7311, 0.04, 0.5622], ["O", 0.1251, 0.1184, 0.9882], ["O", 0.1833, 0.736, 0.7841], ["Ti", 0.7974, 0.9573, 0.8409], ["Hf", 0.8311, 0.6616, 0.846], ["Ti", 0.3838, 0.348, 0.9158], ["N", 0.7433, 0.8024, 0.8821], ["O", 0.5296, 0.0567, 0.6211], ["O", 0.368, 0.0328, 0.5559], ["Ti", 0.6636, 0.6506, 0.6113], ["N", 0.1114, 0.4444, 0.76], ["O", 0.4692, 0.186, 0.8728], ["O", 0.3749, 0.8717, 0.4608], ["Ti", 0.3356, 0.8876, 0.9168], ["Ti", 0.7374, 0.1294, 0.7439], ["O", 0.4791, 0.4524, 0.8802], ["O", 0.9165, 0.431, 0.5724], ["Ti", 0.4193, 0.1783, 0.5918]]}, "definitions": "The barrier for holes is the channel's valence edge less the insulator's, and that for electrons is the insulator's conduction edge less the channel's. By our own rule, the glass's valence edge passes over one filled level for every 20 anions, which in oxides usually puts it 0.2 to 0.7 eV under the highest, and with nitrogen can put it further. Its conduction edge passes over up to as many empty levels that are spread over fewer than ten atoms.", "notes_on_the_results": {"why_null": "Most of this design's stacks have no gap, so charge can cross their interfaces and pin the line-up. The mean barriers are left null, as are those of each stack with no gap."}, "run_times": ["r²SCAN and HSE06 on the channel's crystal in our DFT code (8 atoms): 26 s on 16 vCPUs (Intel Xeon).", "melt, quench and vibrations of the glass with PET-MAD, 6 runs (107 atoms): 1,884 to 1,922 s each on 4 vCPUs (AMD EPYC).", "r²SCAN relaxation of the glass in our DFT code, with no result: 953 s on 16 vCPUs (Intel Xeon).", "r²SCAN relaxation of the glass in our DFT code, 5 runs (107 atoms): 453 to 634 s each on 16 vCPUs (Intel Xeon).", "levels of the glass in our DFT code, once with HSE06 and twice with dielectric-dependent PBE0, 5 runs (107 atoms): 403 to 906 s each on 16 vCPUs (AMD EPYC, Intel Xeon).", "melt and quench of the insulator on the channel with PET-MAD, 10 runs (225 atoms): 526 to 1,577 s each on 16 vCPUs (AMD EPYC, Intel Xeon).", "r²SCAN relaxation of the stack in our DFT code, 10 runs (225 atoms): 147 to 500 s each on 16 vCPUs (Intel Xeon)."]}